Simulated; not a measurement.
{"formula": "NdTbBr5", "space_group": "P2_1/m", "property": "refractive index and optical absorption", "method": {"name": "r²SCAN+rVV10 by independent particles, moved to HSE06's gap, without excitons, local fields, phonons or spin–orbit coupling", "program": "our DFT code", "known_error": "We have no test on magnets or with 4f electrons held in the core, and in our tests on 54 other crystals with direct gaps over 1.2 eV, it missed the refractive index measured below the gap by 3% on average."}, "notes": ["The onsets share the error of HSE06's gap. We have no test on such magnets, and in our tests on 44 magnetic insulators of 3d metals HSE06 missed the measured gap by 0.7 eV on average.", "The remaining notes are on the crystal's structure and ground state.", "Nd and Tb are calculated as trivalent, with their 4f electrons held in the core, so those moments and levels are left out. Their PAW files are pslibrary's, regenerated with an added f projector that was set by agreement with VASP.", "Nd is really divalent in salts such as its diiodide, but is held trivalent here. This crystal's salt-forming anions can't take three electrons from each Nd, so it may really hold Nd²⁺, with another gap, volume and energy, or lie above a mixture that does.", "r²SCAN+rVV10 can choose the wrong magnetic order, or give one to a crystal that really has none."], "caution": "Some of these results are doubtful; see the notes after them.", "structure": {"cell": {"a": 7.786, "b": 4.07, "c": 13.1, "beta": 89.66}, "sites": [["Nd", "2e", 0.0847, 0.25, 0.1608], ["Tb", "2e", 0.58, 0.25, 0.6571], ["Br", "2e", 0.1525, 0.25, 0.9278], ["Br", "2e", 0.3128, 0.25, 0.4886], ["Br", "2e", 0.656, 0.25, 0.2795], ["Br", "2e", 0.6403, 0.25, 0.8767], ["Br", "2e", 0.9513, 0.25, 0.674]], "relaxed_in": "r²SCAN+rVV10", "starting_structure": "a calculated one from the Alexandria database"}, "values": {"refractive_index_at_long_wavelengths": 2.36, "electronic_permittivity": 5.56, "refractive_index_at_589_nm": 2.03, "refractive_index_at_589_nm_by_polarisation": {"at 14° from a": 1.83, "along b": 2.02, "at 14° from c": 2.25}, "birefringence_at_long_wavelengths": 0.342, "birefringence_at_589_nm": 0.418, "abbe_number": null, "onset_of_direct_absorption_at_1_per_μm_eV": 1.09, "onset_above_band_gap_eV": 0.2, "onset_of_direct_absorption_at_10_per_μm_eV": 1.75, "direct_absorption_at_589_nm_per_μm": 7.3, "efficiency_of_an_ideal_solar_cell_0.5_μm_thick_by_direct_absorption_percent": 23.5}, "ground_state": {"method": "r²SCAN+rVV10", "program": "our DFT code", "energy_above_hull_meV_per_atom": 0, "magnetic_order_without_4f_moments": "antiferromagnetic"}, "notes_on_the_results": {"notes": ["Every transition is moved up by 0.34 eV, which makes the least direct gap 1.09 eV, as in HSE06. The band gap in HSE06 is 0.89 eV, and without phonons nothing is absorbed between the two.", "The transition across r²SCAN+rVV10's least direct gap is weak: its Kane energy 2|p|²/m is 0.15 eV, as a mean over polarisations. That is summed over the 2 transitions within about 0.03 eV of the lowest. No transition at that point up to 3.0 eV higher has a mean Kane energy of 1 eV.", "The polarisations' onsets lie close together: their spread, from where one reaches 1 per μm to where all do, is 0.05 eV.", "Up to 8 eV, the mean ε₂, smoothed by 0.1 eV, has peaks of 1.5 at 1.2 eV, 2.8 at 1.8 eV, 3.3 at 2.7 eV and 8.3 at 7.3 eV.", "Light of 589 nm lies above the direct gap, so the index there is the real part of a complex one, which we haven't tested and which can change fast with the wavelength. The mean index rises by 0.0201 from 656 to 486 nm, for an Abbe number of 51.6, which doesn't count, since the crystal absorbs at or near those wavelengths.", "Sunlight (AM1.5G) offers 52.1 mA/cm² above the band gap of 0.89 eV, of which a film 500 nm thick on a mirror, with no reflection at its front, absorbs 42.6 by direct transitions. With only the radiative loss of a perfect absorber with that gap, a film's efficiency would be 23.5%.", "In a magnet one shift for all transitions is crude, and those within an ion's own shell, which colour many such crystals, are missing. The 4f electrons of Nd and Tb are held in the core, so every transition from or to them is missing, and the real crystal can absorb light below these onsets.", "The remaining notes are on the crystal's structure and ground state.", "The crystal's strongest bonds, judged by their lengths, formed layers before its relaxation, and now form a three-dimensional network."]}, "run_times": {"this_property": ["Our DFT code, HSE06 single point with band energies (28 atoms, 10 k-points, bands at 7 k-points, spin-polarised): 15 min on 32 vCPUs (Intel Xeon).", "Our DFT code, r²SCAN+rVV10 single point with independent-particle optics (28 atoms, 60 k-points, 30-point k-mesh for the optics, 299 bands, k·p interpolation between the k-points, spin-polarised): 3.2 min on 16 vCPUs (Intel Xeon).", "Our DFT code, r²SCAN+rVV10 single point with independent-particle optics (28 atoms, 60 k-points, 1 k-point for the optics, 84 empty bands, spin-polarised): 1.7 min on 16 vCPUs (Intel Xeon).", "Together these used 9.1 vCPU-hours."]}}